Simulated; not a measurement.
{"formula": "Tl2IrF6", "space_group": "I4/mmm", "property": "relaxed structure and formation energy", "method": {"name": "r²SCAN", "program": "Our DFT code, and our DFT code for spin–orbit coupling, in r²SCAN's locally collinear form", "known_error": "On oxides and halides in our tests, it missed measured formation enthalpies by 0.07 eV per atom and volumes by 1% on average. Its competing phases and elements may have used any of our builds. Put on one zero, their energies agreed within 0.13 meV per atom in nine of ten, but about one magnetic run in fifty ended in another state."}, "notes": ["DFT took every step of the relaxation. No distortion of lower symmetry was looked for, except any that an order of spins or orbitals brings, so the crystal may be unstable against one.", "The values with spin–orbit coupling rest on a further run, with no atom moved and the spins started along c. All the others leave it out. In our tests on six compounds, our DFT code and VASP differed by 0.01 eV per atom on average in the coupling's effect on the formation energy.", "The hull is built from a list of measured and predicted phases of these elements, in the same method. Most of those were relaxed by a learned potential and then loosely by DFT, which in a few left the potential's cell as it was.", "In our tests the cohesive energies of 22 transition metals missed by 0.4 eV per atom on average, and a compound carries its elements' errors in proportion.", "Without spin–orbit coupling, which lowers free atoms of Tl, Pb, Bi and Po, the cohesive energy is too high.", "A label such as F1 counts that element's sites, in the structure's order.", "The formation energy is relative to hcp Tl, fcc Ir and F₂ molecules.", "Its gap is called direct or indirect in the zone of the magnetic cell, which is twice as large as the crystal's primitive cell and folds its bands.", "The magnetic orders were compared without spin–orbit coupling, which is strong on Ir, and can change which is lowest.", "r²SCAN can choose the wrong magnetic order, or give one to a crystal that really has none."], "caution": "Some of these results are doubtful; see the notes after them.", "structure": {"cell": {"a": 5.911, "c": 9.014}, "sites": [["Tl", "4d", 0, 0.5, 0.25], ["Ir", "2a", 0, 0, 0], ["F", "4e", 0, 0, 0.2205], ["F", "8h", 0.2305, 0.2305, 0]], "relaxed_in": "r²SCAN", "before_relaxation": {"source": "a calculated one from the Alexandria database", "space_group": "P2_1/c", "cell": {"a": 6.42, "b": 6.443, "c": 10.915, "beta": 124.99}, "sites": [["Tl", "4e", 0.263, 0.0444, 0.7541], ["Ir", "2a", 0, 0, 0], ["F", "4e", 0.1365, 0.0265, 0.2139], ["F", "4e", 0.2128, 0.7476, 0.5446], ["F", "4e", 0.2792, 0.1761, 0.0318]]}}, "values": {"formation_energy_eV_per_atom": -1.885, "energy_above_hull_meV_per_atom": 13, "cohesive_energy_eV_per_atom": 3.73, "band_gap_eV": 0.57, "gap_is_direct": false, "least_direct_gap_eV": 0.63, "density_g_per_cm3": 7.54, "volume_Å3_per_atom": 17.5, "magnetic_order": "antiferromagnetic", "kind_of_order_is_decided_in_this_method": true, "net_moment_μB_per_formula_unit": 0.0, "formation_energy_with_spin_orbit_eV_per_atom": -1.87, "band_gap_with_spin_orbit_eV": 0.72, "dimensions_of_bonding": 3, "is_polar": false, "nearest_neighbours_Å": {"Ir–F": 1.93, "Tl–F": 2.97}, "neighbours": {"Tl": "12 F (4 at 2.97 and 8 at 3.08 Å) [TlF₁₂ cuboctahedron]", "Ir": "6 F (4 at 1.93 and 2 at 1.99 Å) [IrF₆ octahedron]", "F1": "1 Ir at 1.99 Å and 4 Tl at 2.97 Å", "F2": "1 Ir at 1.93 Å and 4 Tl at 3.08 Å"}, "shortest_distances_of_other_pairs_Å": {"Tl–Ir": 3.72}, "lowest_mixture_of_other_formulas": [{"formula": "Tl3IrF7", "space_group": "Cm", "share_of_atoms": 0.667, "formation_energy_eV_per_atom": -1.871, "structure_is_from": "Alexandria"}, {"formula": "TlIrF6", "space_group": "R-3", "share_of_atoms": 0.323, "formation_energy_eV_per_atom": -1.838, "structure_is_by_analogy": true}, {"formula": "Ir", "share_of_atoms": 0.01}], "energy_above_that_mixture_meV_per_atom": -43}, "notes_on_the_results": {"notes": ["The crystal's relaxation began in space group P2_1/c with 18 atoms in the primitive cell, and ended within 0.03 Å of the higher symmetry of space group I4/mmm.", "Through its 12 F, Tl shares faces with 6 Tl and 4 Ir, and corners with 12 Tl. Through its 6 F, Ir shares faces with 8 Tl.", "Started from a learned potential's guess instead, DFT relaxes the crystal into another form, which isn't clearly lower.", "The crystal lies 13 meV per atom above another structure of this formula, one from OQMD in space group P-3m1. That structure has a formation energy of −1.897 eV per atom and 16.4 Å³ per atom, and is listed with 9 atoms in its primitive cell. On its own mesh of k-points, that structure's gap is 0.4 eV in r²SCAN (a full calculation may find another magnetic order, and a gap that differs by about 1 eV).", "Spin–orbit coupling changes the gap by at most a third, and on average narrows the direct gaps by under a third of the least one, so the bands are taken not to be inverted by it.", "Without a U, the gap in r²SCAN of a compound with moments on an open d shell can be several times too narrow.", "Spin–orbit coupling takes its largest spin moment from 0.51 to 0.08 μB.", "The two runs' gaps are 0.72 eV with the coupling and 0.60 eV without it. The gap with the coupling is given as it stands, so its difference from the ground state's own gap includes the change of PAW data.", "With spin–orbit coupling, Ir's spin density can point many ways within each atom, and r²SCAN has no unique form for that. The run with it takes the locally collinear form, which follows the spin's direction at each point. The gap and Ir's spin can depend strongly on that choice, and on the code. The projected form, which is our DFT code's default and takes only the spin along one axis, tends to give narrower gaps, and the multicollinear form wider ones. None is known to be the most accurate. We haven't tested this form's energies or densities of states against another code."]}, "run_times": {"relaxation_and_ground_state": ["The learned potential PET-MAD, first guess at the structure, which DFT may not use (18 atoms): 9 s on 4 vCPUs (Intel Xeon).", "Our DFT code, r²SCAN single point, 7 runs (18 atoms): from 10 s (36 k-points, light settings) to 52 s (36 k-points, spin-polarised) on 4 vCPUs (Intel Xeon), summing to 3.2 min.", "Our DFT code, r²SCAN single point, 20 runs (spin-polarised): from 8 s (18 atoms, 36 k-points, light settings) to 46 s (36 atoms, 32 k-points, light settings) on 16 vCPUs, summing to 7.3 min.", "Our DFT code, r²SCAN relaxation, 16 runs (spin-polarised): from 12 s (18 atoms, 36 k-points, 2 steps) to 3.1 min (36 atoms, 32 k-points, 16 steps) on 16 vCPUs, summing to 19 min.", "Our DFT code, r²SCAN single point with band energies, 2 runs (18 atoms, 140 k-points, spin-polarised): 33 s (bands at 36 k-points) and 52 s (bands at 227 k-points) on 16 vCPUs (Intel Xeon).", "Our DFT code, r²SCAN single point with band energies (18 atoms, 36 k-points, bands at 13 k-points, spin-polarised): 8 s on 16 vCPUs (Intel Xeon).", "Our DFT code, r²SCAN+SOC single point with band energies (18 atoms, 36 k-points, bands at 13 k-points, with a search for the band edges over many further k-points): 2.5 min on 16 vCPUs (Intel Xeon).", "Together these used 8.3 vCPU-hours."]}}